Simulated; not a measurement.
{"formula": "PbIBr", "space_group": "Pnma", "property": "doping limits", "method": {"name": "r²SCAN+rVV10 supercells of the charged native defects, at one k-point, corrected for their size, and set against HSE06's band edges", "program": "VASP 6.6.1, with our DFT code for the band edges and the permittivity, and pydefect 0.10.1 for the correction", "known_error": "Where two crystals' limits differed by 0.75 eV or more, the one with the lower value had reached the higher measured carrier density in 26 of 26 p-type pairs, mostly against three oxides, and 36 of 47 n-type ones, and in wide gaps the limits can be too hopeful by 0.7 eV or more."}, "notes": ["The limits are from vacancies of Pb, I and Br; interstitial Pb, I and Br; the antisites Br on Pb, I on Pb, Pb on Br and Pb on I. Net charges are in brackets, with any spin. With its electrons paired, each is taken at its usual charges, or, if it has none, at growing charges of both signs, up to one that is too great for it, and beyond 4 only as far as its ions' full charges lead. Unpaired electrons are tried where one of those states has a level for them. A listed state needn't be the defect's stable one anywhere in the gap, and at a high charge may include carriers that the host traps beside it. The supercell has 48 atoms, and its images lie 12.4 Å apart. There, at one mean-value k-point, away from Γ, VASP relaxed 76 defect structures with PBEsol, and then, with r²SCAN+rVV10, each defect's best at each charge that it held. A relaxation stops, often at its first step in the second functional, once it is predicted to gain under 4 meV more in the first or 8 meV in the second, and that gain is counted. One that runs out of steps may have up to 50 meV left. The size correction (after Kumagai and Oba) uses a static permittivity of 22 to 60 by axis.", "The remaining notes are on the crystal's structure and ground state.", "Without spin–orbit coupling, the gap in r²SCAN+rVV10 of a halide of Tl or Pb is typically about 10% too narrow.", "With spin–orbit coupling a gap in r²SCAN+rVV10 is usually too narrow, so it needn't be nearer the real one than the gap without."], "caution": "Some of these results are doubtful; see the notes after them.", "values": {"host_band_gap_eV": 3.26, "p_type_limit_above_valence_band_eV": null, "n_type_limit_below_conduction_band_eV": 0.84, "growth_for_these_limits": "the best for each doping"}, "structure": {"cell": {"a": 8.664, "b": 4.443, "c": 10.485}, "sites": [["Pb", "4c", 0.1639, 0.25, 0.1546], ["I", "4c", 0.0004, 0.25, 0.6708], ["Br", "4c", 0.3428, 0.25, 0.4464]], "relaxed_in": "r²SCAN+rVV10", "starting_structure": "a calculated one from the Materials Project"}, "ground_state": {"method": "r²SCAN+rVV10", "program": "our DFT code", "energy_above_hull_meV_per_atom": 0, "magnetic_order": "none"}, "notes_on_the_results": {"notes": ["A limit is the Fermi level at which the first of these native defects costs nothing, and says nothing of whether a dopant dissolves or is shallow. The growth may be as rich in Br and I as the element is at 0 K, and isn't limited by the hot gas.", "Aligned by the mean electrostatic potential, HSE06's valence-band top lies 0.30 eV below r²SCAN+rVV10's, and its conduction-band bottom 0.11 eV above r²SCAN+rVV10's, whose gap is 2.84 eV with the supercell's settings. These values leave out spin–orbit coupling, which narrows the ground state's gap by 0.75 eV. The chemical potentials are bounded by the crystal's competing phases, calculated in our DFT code with r²SCAN+rVV10 at 0 K. Any lower form of its own formula is ignored.", "p-type limit: not settled, since the whole cell rearranged around Br on Pb (3+), which might pin first. The structures that did settle put it at 0.38 eV or more, counted from the valence-band top into the gap. With the Fermi level at that value, the Br vacancy (+) costs nothing. This is with chemical potentials, counted from the elements at 0 K, of −2.21 eV for Pb, 0.00 eV for I and −0.48 eV for Br, in equilibrium with elemental I and solid PbBr₂ from the Materials Project.", "In that growth, with the Fermi level at the valence-band top, the formation energies, in the order in which the donors would pin it, are −0.38 eV for the Br vacancy (+), −1.05 eV for Pb on Br (3+), −0.84 eV for Pb on I (3+), −0.93 eV for Pb on I (4+, spin 1/2), −0.43 eV for interstitial Pb (4+), −0.20 eV for interstitial Pb (2+), −0.07 eV for the I vacancy (+), −0.08 eV for interstitial Br (2+, spin 1/2), −0.03 eV for interstitial Pb (3+, spin 1/2), 0.15 eV for interstitial I (2+, spin 1/2), 0.19 eV for interstitial Br (+), 0.78 eV for Pb on Br (2+, spin 1/2), 0.85 eV for I on Pb (2+, spin 1/2), 1.04 eV for Pb on I (2+, spin 1/2), 0.64 eV for interstitial I (+), 1.45 eV for Br on Pb (2+, spin 1/2), 1.04 eV for I on Pb (+), 1.53 eV for Br on Pb (+), 2.09 eV for interstitial Pb (+, spin 1/2), 2.69 eV for Pb on Br (+) and 3.00 eV for Pb on I (+). Where a defect costs more at a greater charge, by these energies it never takes that charge with the Fermi level in the gap. Around the Br vacancy (+), its 4 nearest Pb (at first 2.98 to 3.43 Å away) move by 0.1 to 0.5 Å outwards.", "n-type limit: 0.84 eV, counted from the conduction-band bottom into the gap. With the Fermi level there, the Pb vacancy (2−) costs nothing. This is in the growth that favours n-type doping most, with chemical potentials, counted from the elements at 0 K, of 0.00 eV for Pb, −1.10 eV for I and −1.58 eV for Br, in equilibrium with elemental Pb and solid PbBr₂ from the Materials Project.", "In that growth, with the Fermi level at the conduction-band bottom, the formation energies, in the order in which the acceptors would pin it, are −1.69 eV for the Pb vacancy (2−), −1.47 eV for Pb on I (3−), −1.22 eV for Br on Pb (3−), −0.78 eV for I on Pb (3−), −0.43 eV for Pb on I (2−, spin 1/2), −0.25 eV for the Br vacancy (2−, spin 1/2), −0.35 eV for Pb on Br (3−), −0.05 eV for the Br vacancy (−), 0.07 eV for Pb on Br (2−, spin 1/2), 0.37 eV for Pb on I (−), 0.48 eV for the I vacancy (−), 0.97 eV for Br on Pb (2−, spin 1/2), 1.01 eV for I on Pb (2−, spin 1/2), 0.72 eV for Pb on Br (−), 2.26 eV for interstitial I (2−, spin 1/2), 1.41 eV for interstitial Br (−), 2.07 eV for interstitial I (−), 2.77 eV for I on Pb (−) and 2.95 eV for Br on Pb (−). Where a defect costs more at a greater charge, by these energies it never takes that charge with the Fermi level in the gap. For a lower form of interstitial Br (−) and a lower form of I on Pb (3−) there is only a rough estimate from PBEsol, by which each would pin the Fermi level later. Around the Pb vacancy (2−), its 4 nearest Br (at first 2.98 to 3.43 Å away) move by under 0.05 Å on average, and its 2 nearest I (at first 3.21 Å away) move about 0.05 Å outwards.", "HSE06 often falls short in a gap this wide. DD-RSH-CAM, a hybrid whose exact exchange follows the crystal's screening in r²SCAN, puts the band edges 3.6 eV apart, by our DFT code and without spin–orbit coupling. With its edges in place of HSE06's, the same defects would give an n-type limit of 1.06 eV. In our tests on four oxides and nitrides, published n-type limits lay within about 0.2 eV of DD-RSH-CAM's, and three p-type ones between the two hybrids'.", "I on Pb (3+) and the Pb vacancy (−) are left out, since each doesn't hold that charge here, and takes electrons from the valence band or from distant atoms. Whether a defect holds a charge was tested only in PBEsol or r²SCAN, so a state that is left out might be held with the Fermi level between r²SCAN's band edge and HSE06's. A hole or an electron in a wide orbital that is made of a band's own states is taken to move with that band's edge from r²SCAN to HSE06. The formation energies above include that change, which is 0.30 eV for interstitial Pb (3+, spin 1/2), 0.30 eV for Br on Pb (2+, spin 1/2), 0.30 eV for I on Pb (2+, spin 1/2) and 0.11 eV for interstitial I (2−, spin 1/2)."]}, "run_times": {"this_property": ["Our DFT code, r²SCAN single point, 2 runs (12 atoms): 7 s (45 k-points) and 16 s (108 k-points) on 4 vCPUs (AMD EPYC).", "Our DFT code, r²SCAN single point with band energies, 3 runs (12 atoms): from 15 s (45 k-points, bands at 64 k-points) to 43 s (72 k-points, bands at 4 k-points) on 4 vCPUs, summing to 81 s.", "Our DFT code, r²SCAN single point with band energies (12 atoms, 45 k-points, bands at 27 k-points): 3 s on one H100 GPU.", "Our DFT code, HSE06 single point with band energies (12 atoms, 45 k-points, bands at 7 k-points): 3.0 min on 16 vCPUs (Intel Xeon).", "Our DFT code, r²SCAN DFPT Γ-point phonons, permittivity and Born charges with their ground state (12 atoms, 45 k-points, 84-point k-mesh for the density and further k-points of its own for the field's response): 6 s on one H100 GPU.", "Our DFT code, r²SCAN DFPT Γ-point phonons with their ground state (12 atoms, 96 k-points): 46 s on 16 vCPUs (AMD EPYC).", "pydefect, finite-size charge corrections, 116 runs: 2 to 6 s each on 4 vCPUs, summing to 5.3 min.", "Our DFT code, r²SCAN DFPT permittivity and Born charges with their ground state (12 atoms, 40 k-points, further k-points of its own for the field's response): 29 s on 4 vCPUs (AMD EPYC 9R05).", "Our DFT code, RPA@r²SCAN dielectric matrix at one q-point with its ground state (12 atoms, 2 k-points, 1,684 empty bands, 150 eV screening cutoff): 35 s on 16 vCPUs (AMD EPYC).", "Our DFT code, DD-RSH-CAM single point (12 atoms, 45 k-points): 82 s on 16 vCPUs (AMD EPYC).", "Our DFT code, DD-RSH-CAM's screened stand-in single point with band energies (12 atoms, 45 k-points, bands at 8 k-points): 5.8 min on 16 vCPUs (Intel Xeon).", "Its runs, timed or not, include those on the perfect crystal, and any on an element, but not those behind its hull of competing phases."]}}